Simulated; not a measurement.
{"formula": "Ag2CuCdCl6", "space_group": "P1", "property": "magnetic ground state among collinear orders", "method": {"name": "r²SCAN+U (U = 3 eV on Cu)", "program": "dft", "known_error": "It can choose the wrong order, or give one to a crystal that really has none, and on three antiferromagnets of divalent Cu in our tests, r²SCAN with a U made the strongest coupling 1.3 to 1.9 times the measured one. Its competing phases and elements may have used any of our builds. Put on one zero, their energies agreed within 0.13 meV per atom in nine of ten, but about one magnetic run in fifty ended in another state."}, "notes": ["The moments are spins alone, and a site's is that within a sphere whose radius is about 0.4 of its atom's shortest bond.", "A label such as Cl1 counts that element's sites, in the structure's order.", "In our tests on five chlorides and bromides, the gap in r²SCAN with a U was up to 1.5 eV too narrow.", "Where Cu is beyond divalent, the gap and the moments can be false: r²SCAN with a U gave both to LaCuO₃, whose films are paramagnetic metals (Wang et al., arXiv:2504.07369, 2025)."], "caution": "Some of these results are doubtful; see the notes after them.", "structure": {"cell": {"a": 6.559, "b": 6.604, "c": 6.802, "alpha": 62.59, "beta": 90.09, "gamma": 63.69}, "sites": [["Ag", "1a", 0, 0, 0], ["Ag", "1a", 0.4824, 0.0213, 0.5029], ["Cu", "1a", 0.1996, 0.5793, 0.6312], ["Cd", "1a", 0.7012, 0.5773, 0.1369], ["Cl", "1a", 0.0935, 0.4689, 0.384], ["Cl", "1a", 0.3031, 0.7134, 0.8557], ["Cl", "1a", 0.421, 0.7239, 0.3879], ["Cl", "1a", 0.5909, 0.0555, 0.8753], ["Cl", "1a", 0.8134, 0.1008, 0.3472], ["Cl", "1a", 0.9662, 0.4552, 0.8551]], "relaxed_in": "r²SCAN+U (U = 3 eV on Cu)", "starting_structure": "a calculated one from the Alexandria database"}, "values": {"magnetic_order": "antiferromagnetic", "kind_of_order_is_decided_in_this_method": true, "net_moment_μB_per_formula_unit": 0.0, "site_moments_μB": {"Cu": [0.55, -0.55], "Cl1": [0.07, -0.07], "Cl2": [0.07, -0.07], "Cl3": [0.06, -0.06], "Cl6": [0.07, -0.07]}, "list_of_orders": [{"order": "the ground state's order (spins opposed in none of the Cu–Cu pairs at 6.56 Å, all at 6.60 Å and all at 6.80 Å)", "energy_meV_per_magnetic_atom": -1.8}, {"order": "spins opposed in all of the Cu–Cu pairs at 6.56 Å, none at 6.60 Å and all at 6.80 Å", "energy_meV_per_magnetic_atom": -1.1}, {"order": "spins opposed in all of the Cu–Cu pairs at 6.56 Å, all at 6.60 Å and all at 6.80 Å", "energy_meV_per_magnetic_atom": -1.1}, {"order": "spins opposed in all of the Cu–Cu pairs at 6.56 Å, none at 6.60 Å and none at 6.80 Å", "energy_meV_per_magnetic_atom": -1.0}, {"order": "parallel spins", "energy_meV_per_magnetic_atom": 0}]}, "ground_state": {"method": "r²SCAN+U", "program": "dft", "energy_above_hull_meV_per_atom": 44}, "notes_on_the_results": {"notes": ["By their coarse meshes of k-points, the list's energies can be several meV off.", "Spins are parallel out to 6.56 Å, and opposed in all of the Cu–Cu pairs at 6.60 Å and in all at 6.80 Å. The spins form alternating (011) layers, 5.5 Å apart. With its spins parallel, the net moment is 1.00 μB per formula unit, which counts the spin outside the spheres too.", "This is the lowest state found from nine collinear starts. The list's distances and energies, per Cu, are from rougher runs with fewer k-points, on the structure relaxed from parallel spins. With the full k-points, and relaxed only where that promised a gain, this state lies 1.9 meV per Cu below parallel spins. Relaxing this order promised next to no gain, so its structure is the one to which the parallel start relaxed. The list leaves out further states, from −0.9 up.", "The electrons with a U may settle in several states, and this is the lowest that a search found in this cell."]}}